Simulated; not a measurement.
{"formula": "Cs2LaUS4", "space_group": "P2/m", "property": "magnetic ground state among collinear orders", "method": {"name": "r²SCAN+rVV10", "program": "dft", "known_error": "On compounds of Ce, Yb and the actinides in our tests, it told rightly whether a magnet has a net moment or is an antiferromagnet in 29 of 41, and gave moments to 30 of 43 that have no magnetic order. Its competing phases and elements may have used any of our builds. Put on one zero, their energies agreed within 0.13 meV per atom in nine of ten, but about one magnetic run in fifty ended in another state."}, "notes": ["The moments are spins alone, and a site's is that within a sphere whose radius is about 0.4 of its atom's shortest bond.", "The values with spin–orbit coupling rest on a further run, with no atom moved and the spins started along c. All the others leave it out. A small change in an actinide's spin doesn't show that the coupling matters little.", "The polarisation is averaged over about 0.1 eV.", "A partly filled 5f shell has several states in r²SCAN, and a calculation can end in one that is up to 0.1 eV per atom above the lowest, with another gap and another ranking of the magnetic orders.", "The moments on uranium are the spins alone, without the orbital moment, which opposes the spin and is usually as large or larger. The real moments on uranium, and their order, may be quite different, or they may vanish.", "r²SCAN+rVV10 can give a metal moments that are too large, or that the real one lacks, and can choose the wrong order."], "caution": "Some of these results are doubtful; see the notes after them.", "values": {"magnetic_order": "ferromagnetic", "kind_of_order_is_decided_in_this_method": false, "net_moment_μB_per_formula_unit": 3.0, "magnetisation_T": 0.14, "site_moments_μB": {"La": 0.03, "U": 2.58}, "spin_polarisation_at_fermi_level_percent": 97, "whole_band_gap_of_the_insulating_spin_eV": 2.85, "with_spin_orbit": {"sizes_of_spin_moments_μB": {"U": 2.39}, "net_spin_moment_μB_per_formula_unit": 2.81}, "without_it_on_the_same_k_points": {"sizes_of_spin_moments_μB": {"U": 2.56}, "net_spin_moment_μB_per_formula_unit": 3.0}, "list_of_orders": [{"order": "parallel spins", "energy_meV_per_magnetic_atom": 0}, {"order": "spins opposed in none of the U–U pairs at 4.24 Å, none at 7.35 Å and all at 8.40 Å", "energy_meV_per_magnetic_atom": 0.4}, {"order": "spins opposed in none of the U–U pairs at 4.24 Å, all at 7.35 Å and none at 8.40 Å", "energy_meV_per_magnetic_atom": 1.7}, {"order": "spins opposed in none of the U–U pairs at 4.24 Å, all at 7.35 Å and all at 8.40 Å", "energy_meV_per_magnetic_atom": 2.1}, {"order": "spins opposed in all of the U–U pairs at 4.24 Å, none at 7.35 Å and all at 8.40 Å", "energy_meV_per_magnetic_atom": 20}]}, "structure": {"cell": {"a": 7.355, "b": 4.244, "c": 8.4, "beta": 107.02}, "sites": [["Cs", "1a", 0, 0, 0], ["Cs", "1e", 0.5, 0.5, 0], ["La", "1f", 0, 0.5, 0.5], ["U", "1g", 0.5, 0, 0.5], ["S", "2m", 0.2361, 0, 0.6892], ["S", "2n", 0.2781, 0.5, 0.3136]], "relaxed_in": "r²SCAN+rVV10", "starting_structure": "a calculated one from the Alexandria database"}, "ground_state": {"method": "r²SCAN+rVV10", "program": "dft", "energy_above_hull_meV_per_atom": 4}, "notes_on_the_results": {"notes": ["By their coarse meshes of k-points, the list's energies can be several meV off.", "The magnetic order is undecided, since the lowest states are too close to rank with confidence. One of them has opposed spins and no net moment, and the values are for another.", "This is the lowest state found from ten collinear starts. The list's distances and energies, per U, are from rougher runs with fewer k-points, on the structure relaxed from parallel spins. With the full k-points, and relaxed only where that promised a gain, the best other state lies 0.5 meV per U higher. The list leaves out further states, from +11.5 up.", "It is a half-metal, with its gap in the minority spin. r²SCAN puts the filled 5f levels of uranium too high and the empty ones too low, which can close a gap, and then makes its magnetic order and spin polarisation unreliable.", "The ground state's bands, in r²SCAN+rVV10, touch or overlap only slightly, and that functional can close a real gap.", "Spin–orbit coupling takes the ground state's density of states at the Fermi level from 0.07 to 0.12 per eV per atom."]}}